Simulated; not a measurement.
{"formula": "Pd2HfIn", "space_group": "Fm-3m", "property": "relaxed structure and ground state", "method": {"name": "LAK", "program": "VASP 6.6.1", "in_general": "The crystal is relaxed with density functional theory in VASP, a plane-wave PAW code, using LAK, a meta-GGA functional, with spin. DFT starts from a learned potential's guess (PET-MAD or PET-OMat) where that lies near the starting structure, and from the starting structure too where the guess goes far. A few collinear magnetic orders are tried wherever a moment survives, and the relaxation keeps the starting symmetry unless such an order lowers it. All this is at 0 K, for perfectly ordered crystals, without zero-point energy, spin–orbit coupling, a Hubbard U or long-range dispersion forces. VASP gives the energies, forces and stresses, and our own optimiser moves the atoms and the cell, with the stress corrected for the finite cutoff."}, "structure": {"cell": {"a": 6.657}, "sites": [["Pd", "8c", 0.25, 0.25, 0.25], ["Hf", "4a", 0, 0, 0], ["In", "4b", 0.5, 0.5, 0.5]], "relaxed_in": "LAK", "starting_structure": "a calculated one from the Materials Cloud three-dimensional crystals database, as copied in the data set Massive Atomic Diversity", "before_relaxation": {"space_group": "Fm-3m", "cell": {"a": 6.502}, "sites": [["Pd", "8c", 0.25, 0.25, 0.25], ["Hf", "4a", 0, 0, 0], ["In", "4b", 0.5, 0.5, 0.5]]}}, "values": {"volume_Å3_per_atom": 18.44, "density_g_per_cm3": 11.39, "formation_energy_eV_per_atom": -0.613, "band_gap_eV": 0.0, "magnetic_order": "none"}, "notes_on_the_results": {"notes": ["Relaxed Pd₂HfIn: space group Fm-3m, 4 atoms in the primitive cell, 18.44 Å³ per atom, 11.39 g/cm³", "Neighbours: Pd has 4 Hf at 2.88 Å, 4 In at 2.88 Å and 6 Pd at 3.33 Å. Hf has 8 Pd at 2.88 Å and 6 In at 3.33 Å. In has 8 Pd at 2.88 Å and 6 Hf at 3.33 Å.", "Formation energy: −0.613 eV per atom, from fcc Pd (space group Fm-3m, ferromagnetic in LAK, unlike the real metal), hcp Hf (space group P6_3/mmc) and tetragonal In (space group I4/mmm).", "Magnetism: no moments. No lower state came from starting with parallel spins.", "Band gap (LAK): none, so it is a metal. The density of states at the Fermi level, averaged over about 0.1 eV, is 0.55 per eV per atom."]}, "run_times": {"this_calculation": ["VASP, LAK single point, 3 runs (4 atoms, light settings): from 38 s (7×7×7 k-mesh) to 89 s (7×7×7 k-mesh, spin-polarised) on 4 vCPUs (Intel Xeon), summing to 3.0 min.", "The learned potential PET-OMat, finite-difference Hessian to precondition DFT's relaxation, 2 runs (4 atoms): 8 to 9 s each on 4 vCPUs (AMD EPYC).", "VASP, LAK relaxation (4 atoms, 7×7×7 k-mesh, 4 steps): 3.1 min on 4 vCPUs (Intel Xeon).", "VASP, LAK relaxation (4 atoms, 12×12×12 k-mesh, 3 steps): 2.2 min on 16 vCPUs (Intel Xeon).", "VASP, LAK single point with band energies (4 atoms, 9×9×9 k-mesh, bands at 68 k-points): 2.6 min on 4 vCPUs (Intel Xeon).", "Together these used 72 vCPU-minutes."]}}